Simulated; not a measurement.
{"formula": "Sr6CaMg2", "space_group": "C2/m", "property": "relaxed structure and formation energy", "method": {"name": "r²SCAN", "program": "dft", "known_error": "On alloys and other crystals with few anions or none in our tests, it missed measured formation enthalpies by 0.05 eV per atom and volumes by 1.5% on average. Its competing phases and elements may have used any of our builds. Put on one zero, their energies agreed within 0.13 meV per atom in nine of ten, but about one magnetic run in fifty ended in another state."}, "notes": ["A learned potential took the relaxation's first steps, and DFT finished it. No distortion of lower symmetry was looked for, except any that an order of spins or orbitals brings, so the crystal may be unstable against one.", "The states at the Fermi level are averaged over about 0.1 eV.", "A label such as Sr1 counts that element's sites, in the structure's order."], "values": {"formation_energy_eV_per_atom": null, "cohesive_energy_eV_per_atom": 1.8, "band_gap_eV": 0.0, "states_at_fermi_level_per_eV_per_atom": 1.01, "unenhanced_sommerfeld_coefficient_mJ_per_K2_per_mol_of_atoms": 2.38, "density_g_per_cm3": 2.43, "volume_Å3_per_atom": 46.61, "magnetic_order": "antiferromagnetic", "kind_of_order_is_decided_in_this_method": true, "net_moment_μB_per_formula_unit": 0.0, "dimensions_of_bonding": 3, "is_polar": false, "nearest_neighbours_Å": {"Ca–Mg": 3.56, "Sr–Mg": 3.73}, "neighbours": {"Sr1": "2 Mg at 3.76 Å, 9 Sr at 4.09 to 4.35 Å and 1 Ca at 4.35 Å", "Sr2": "2 Mg at 3.86 Å and 10 Sr at 3.92 to 4.35 Å [anticuboctahedron]", "Sr3": "3 Mg (2 at 3.73 and 1 at 4.04 Å), 7 Sr (1 at 3.92, 2 at 3.98 and 4 at 4.20 Å) and 2 Ca at 3.99 Å", "Ca": "4 Mg at 3.56 Å, 6 Sr (4 at 3.99 and 2 at 4.35 Å) and 2 Ca at 4.20 Å", "Mg": "2 Ca at 3.56 Å and 7 Sr at 3.73 to 4.04 Å"}, "energy_above_hull_meV_per_atom": null}, "structure": {"cell": {"a": 15.408, "b": 4.203, "c": 13.484, "beta": 106.1}, "sites": [["Sr", "4i", 0.0329, 0, 0.3309], ["Sr", "4i", 0.3083, 0, 0.3977], ["Sr", "4i", 0.3302, 0, 0.1148], ["Ca", "2a", 0, 0, 0], ["Mg", "4i", 0.3468, 0, 0.8212]], "relaxed_in": "r²SCAN", "before_relaxation": {"source": "a calculated one from the Alexandria database", "space_group": "C2/m", "cell": {"a": 15.353, "b": 4.199, "c": 13.229, "beta": 106.29}, "sites": [["Sr", "4i", 0.0335, 0, 0.3318], ["Sr", "4i", 0.3094, 0, 0.399], ["Sr", "4i", 0.3314, 0, 0.1135], ["Ca", "2a", 0, 0, 0], ["Mg", "4i", 0.3453, 0, 0.8185]]}}, "notes_on_the_results": {"notes": ["The energy above the hull has no value, since the competing phases weren't searched for spins that no one atom holds, which could lower them too. Nor were the elements, so the formation energy, which such spins could change by much of its size, has no value either.", "The spin density's absolute value adds up to 3.14 μB per formula unit, and the moments within atomic spheres, without their signs, to 0.13. Before it's relaxed, this state lies 9.7 meV per atom below the one without spin. Another pattern of the spins is too close in energy to rank, so the pattern is in doubt, and with it the bands near the Fermi level. DFT often gives a metal weak moments that the real one lacks, so this one's may not be real."]}, "run_times": {"relaxation_and_ground_state": ["The learned potential PET-MAD, first guess at the structure, which DFT may not use (9 atoms): 12 s on 4 vCPUs (Intel Xeon).", "r²SCAN single point, 2 runs (9 atoms): 13 s (80 k-points, light settings) and 42 s (36 k-points, spin-polarised) on 4 vCPUs (AMD EPYC).", "r²SCAN single point, 8 runs (9 atoms, 80 k-points, spin-polarised, light settings): 22 to 46 s each on 16 vCPUs (AMD EPYC), summing to 4.1 min.", "r²SCAN relaxation, 2 runs (9 atoms): 12 s (225 k-points, 2 steps) and 19 s (120 k-points, 6 steps) on 16 vCPUs (AMD EPYC).", "r²SCAN single point, 22 runs: from 18 s (9 atoms, 40 k-points, light settings) to 21 min (9 atoms, 225 k-points, spin-polarised) on 4 vCPUs (Intel Xeon), summing to 86 min.", "r²SCAN relaxation, 2 runs (9 atoms, 120 k-points, spin-polarised): 14 min (6 steps) and 14 min (2 steps) on 4 vCPUs (Intel Xeon).", "r²SCAN relaxation (9 atoms, 240 k-points, spin-polarised, 2 steps): 7.3 min on 16 vCPUs (Intel Xeon).", "r²SCAN single point with band energies (9 atoms, 240 k-points, bands at 168 k-points, spin-polarised): 11 min on 4 vCPUs (Intel Xeon).", "Together these used 12 vCPU-hours."]}}